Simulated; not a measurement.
{"formula": "Ca4ZnIn2", "space_group": "R-3m", "property": "orbital make-up of the electronic states", "method": {"name": "r²SCAN, with Löwdin's projections of the states", "program": "our DFT code", "known_error": "In our tests on 61 crystals, our DFT code and VASP agreed within 0.05 eV on a centre and 1 point on a share nine times in ten, but another choice of orbitals often changes a share by 10 to 60% of itself, and typically moves a centre by 0.1 eV, or by 0.3 for an early metal's d and 0.7 for a metal's p."}, "notes": ["Our DFT code projects the states on free atoms' orbitals, made orthogonal by Löwdin's method, and our own script averages over energy, so counts and shares are approximate.", "A shell's centre is the mean energy of the middle 80% of its filled states, over all its element's atoms, and its marks are the means around their 10% and 90% points. Its count includes its share of the bonds, so a formally empty shell has one too.", "In our tests against measurement (in arXiv:1505.05245 and arXiv:2007.11150), r²SCAN put the d states of Zn and Cd 1.6 to 3.2 eV too high.", "Energies are from the Fermi level, and states are counted down to −17 eV. A shell may have gaps between its marks, so its centre is a mean and needn't be a level. Weight in a distant band can pull a mark far out, and the centre too.", "Densities of states are of both spins, and are converged to about 5%, except beside narrow peaks and in dips. Those at the Fermi level are averaged over about 0.1 eV, so beside a steep edge they take in its tail.", "The rest of the states lies in shells that aren't named, such as most elements' outer s, or in no orbital, as between the atoms. Most metals' empty p shells aren't projected on, so their neighbours' counts and shares take in part of that weight.", "The empty d shell of Ca is projected on for the shares, and not for the counts.", "The d shell of Ca is wide enough to take in part of the neighbours' states, so its weight at the Fermi level can be too high.", "These states are calculated without spin–orbit coupling, which would split In 5p."], "caution": "The crystal's structure or ground state is in some doubt; see the notes after the results.", "structure": {"cell": {"a": 5.334, "c": 26.418}, "sites": [["Ca", "6c", 0, 0, 0.1239], ["Ca", "6c", 0, 0, 0.3737], ["Zn", "3a", 0, 0, 0], ["In", "6c", 0, 0, 0.2509]], "relaxed_in": "r²SCAN", "starting_structure": "a calculated one from the Alexandria database"}, "values": {"filled_shells": {"Zn 3d": {"electrons_per_atom": 10.0, "centre_eV": -7.09, "lower_mark_eV": -7.1, "upper_mark_eV": -7.0}, "In 5s": {"electrons_per_atom": 1.6, "centre_eV": -5.2, "lower_mark_eV": -6.1, "upper_mark_eV": -3.1}, "In 5p": {"electrons_per_atom": 3.6, "centre_eV": -0.96, "lower_mark_eV": -2.6, "upper_mark_eV": -0.2}}, "states_at_the_fermi_level_per_eV_per_atom": 0.78, "mean_states_per_eV_per_atom_in_ranges_from_the_fermi_level": {"−1.5 to 0 eV": 0.73, "−0.3 to 0 eV": 0.89, "0 to 0.3 eV": 0.58, "0 to 1.5 eV": 0.45}, "shares_at_the_fermi_level_percent": {"In 5p": 56, "Ca 3d": 35, "the rest": 9}, "states_at_the_fermi_level_per_eV_per_atom_of_its_element": {"Ca 3d": 0.48, "Zn 3d": 0.014, "In 5s": 0.006, "In 5p": 1.53}}, "ground_state": {"method": "r²SCAN", "program": "our DFT code", "energy_above_hull_meV_per_atom": 79, "magnetic_order": "ferromagnetic", "kind_of_order_is_decided_in_this_method": false}, "notes_on_the_results": {"notes": ["Within 1.5 eV of the Fermi level the density of states, per eV and atom and averaged over about 0.1 eV, is highest (1.08) at −0.65 eV. It stays above half of that from −1.03 to +0.18 eV. Within 1.5 eV of the Fermi level it is lowest (0.30) at +0.65 eV.", "The remaining notes are on the crystal's structure and ground state.", "The magnetic order is undecided, since a rougher run with opposed spins, which are slight within the atomic spheres, ended near or below parallel spins and wasn't followed up. DFT often gives a metal weak moments that the real one lacks, so this one's may not be real."]}, "run_times": {"this_property": ["Our DFT code, r²SCAN single point with density of states, 2 runs (7 atoms, 8×8×8 k-mesh, 15×15×15 k-mesh for the density of states, spin-polarised): 58 s each on 16 vCPUs (AMD EPYC).", "Of these, the runs added for the analysis of the shells (methods run: r²SCAN) used 15 vCPU-minutes.", "Of these, the runs added for the analysis of the Fermi level (methods run: r²SCAN) used 15 vCPU-minutes.", "A calculation may also rest on runs that weren't added for it."]}}